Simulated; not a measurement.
{"formula": "Ba4ZnBi4", "space_group": "P4_2/nmc", "property": "electric field gradients and quadrupole couplings", "method": {"name": "r²SCAN+rVV10", "program": "dft", "known_error": "In our tests on 74 crystals, 83 quadrupole couplings of various elements lay typically 10% from the measured ones, and within 25% four times in five, though small ones can be far off."}, "notes": ["The gradients are for atoms at rest. Vzz is the tensor's principal value of largest size. A coupling is the size of eQVzz/h, for the isotope's tabulated quadrupole moment Q (Stone, IAEA, INDC(NDS)-0833, 2021, and for Bi arXiv:2503.19488). The gradients are calculated with harder PAW data than usual, which can change the gradients at elements other than Bi by about a tenth.", "Spin–orbit coupling is left out, which can move the gradients at and beside Bi. In our tests it moved some heavy elements' by next to nothing, and Bi's in Bi₂Se₃ by over half."], "caution": "Some of these results are doubtful; see the notes after them.", "values": {"sites": {"Ba": {"Vzz_1e21_V_per_m2": 2.61, "asymmetry": 0.78, "isotope": "137Ba", "quadrupole_coupling_size_MHz": 14.9, "highest_NQR_line_MHz": 8.17}, "Zn": {"Vzz_1e21_V_per_m2": 0.75, "asymmetry": 0.0, "isotope": "67Zn", "quadrupole_coupling_size_MHz": 2.21, "highest_NQR_line_MHz": 0.664}, "Bi": {"Vzz_1e21_V_per_m2": -27.9, "asymmetry": 0.85, "Vzz_axis": "at 81° to its shortest bond (to Zn)", "isotope": "209Bi", "quadrupole_coupling_size_MHz": 284, "highest_NQR_line_MHz": 44.5}}}, "structure": {"origin_choice": 2, "cell": {"a": 10.091, "c": 7.223}, "sites": [["Ba", "8g", 0.25, 0.0127, 0.5448], ["Zn", "2a", 0.75, 0.25, 0.75], ["Bi", "8g", 0.25, 0.517, 0.0428]], "relaxed_in": "r²SCAN+rVV10", "starting_structure": "a calculated one from the Alexandria database"}, "ground_state": {"method": "r²SCAN+rVV10", "program": "dft", "energy_above_hull_meV_per_atom": 93, "magnetic_order": "none"}, "notes_on_the_results": {"notes": ["By Löwdin's projections, Bi's p orbital along the axis of Vzz holds 1.35 electrons, and the two across it 1.26 each on average. These counts move charge from anions to cations, so they compare only between sites with like neighbours, and to about 0.03 electron. In our tests an imbalance of under 0.2 electron followed the gradient poorly.", "At Ba and Zn, a coarser mesh of k-points may change the gradient by up to a quarter, or by 0.04 × 10²¹ V/m² where it is small.", "Where the asymmetry is near 1, Vzz's sign and axis say little."]}, "run_times": {"this_property": ["r²SCAN+rVV10 single point with electric field gradients, 2 runs (18 atoms, 800 eV cutoff): 33 s (175 k-points) and 44 s (250 k-points) on 16 vCPUs (AMD EPYC).", "r²SCAN+rVV10 single point (18 atoms, 175 k-points): 48 s on 16 vCPUs (Intel Xeon).", "Together these used 33 vCPU-minutes."]}}